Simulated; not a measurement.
{"formula": "TiNi12", "space_group": "I4/mmm", "property": "electric field gradients and quadrupole couplings", "method": {"name": "r²SCAN", "program": "our DFT code", "known_error": "In our tests on 74 crystals, none a known magnet or with a U, 83 quadrupole couplings lay typically 10% from the measured ones, but small ones can be far off, and in four salts with nearly degenerate d orbitals Fe's Mössbauer splittings were mostly 1.6 to 3 times too large."}, "notes": ["The gradients are for atoms at rest. Vzz is the tensor's principal value of largest size. A coupling is the size of eQVzz/h, for the isotope's tabulated quadrupole moment Q (Stone, IAEA, INDC(NDS)-0833, 2021). A site's number counts its element's sites in the structure's order.", "The gradients are those of the magnetic state, whose order, uneven filling of the orbitals or slight distortion can give a site a gradient or an asymmetry that the structure's symmetry forbids. Where it makes a site's atoms differ, the largest is given. An NQR line leaves out the hyperfine field of that order, which would split it.", "The remaining notes are on the crystal's structure and ground state.", "r²SCAN can give a metal moments that are too large, or that the real one lacks, and can choose the wrong order."], "caution": "Some of these results are doubtful; see the notes after them.", "structure": {"cell": {"a": 7.969, "c": 4.593}, "sites": [["Ti", "2a", 0, 0, 0], ["Ni", "8f", 0.25, 0.25, 0.25], ["Ni", "8i", 0.3504, 0, 0], ["Ni", "8j", 0.2869, 0.5, 0]], "relaxed_in": "r²SCAN", "starting_structure": "a guess, made by putting other elements into a known structure and scaling its cell"}, "values": {"sites": {"Ti": {"Vzz_1e21_V_per_m2": -0.76, "asymmetry": 0.0, "Vzz_axis": "along c", "isotope": "49Ti", "quadrupole_coupling_size_MHz": 4.55, "highest_NQR_line_MHz": 0.974}, "Ni1": {"Vzz_1e21_V_per_m2": -0.41, "asymmetry": 0.04, "isotope": "61Ni", "quadrupole_coupling_size_MHz": 1.59, "highest_NQR_line_MHz": 0.794}, "Ni2": {"Vzz_1e21_V_per_m2": 1.64, "asymmetry": 0.75, "isotope": "61Ni", "quadrupole_coupling_size_MHz": 6.41, "highest_NQR_line_MHz": 3.5}, "Ni3": {"Vzz_1e21_V_per_m2": 0.97, "asymmetry": 0.76, "isotope": "61Ni", "quadrupole_coupling_size_MHz": 3.78, "highest_NQR_line_MHz": 2.07}}}, "ground_state": {"method": "r²SCAN", "program": "our DFT code", "energy_above_hull_meV_per_atom": 163, "magnetic_order": "ferrimagnetic"}, "notes_on_the_results": {"notes": ["The gradient at Ni1, Ni2 and Ni3 is less sure than the known error says. In our repeats of gradients over 0.3 × 10²¹ V/m² that passed our other checks, our DFT code's and VASP's sizes differed by over a quarter at 17 of 48 sites of Ni and 12 of 44 of Ir, against 4% of all others.", "At Ni1, Ni2 and Ni3, a coarser mesh of k-points may change the gradient by up to a quarter, or by 0.04 × 10²¹ V/m² where it is small."]}, "run_times": {"this_property": ["Our DFT code, r²SCAN single point with electric field gradients, 2 runs (13 atoms, spin-polarised): 69 s (768 k-points) and 1.8 min (1,296 k-points) on 16 vCPUs (Intel Xeon)."]}}